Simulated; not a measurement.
{"series": "on α-cristobalite SiO₂(101) with 4.9 single silanols per nm²: first MEt₃ binds at O–H and loses Et as C₂H₆; and in this step H₂ replaces the grafted group's Et with H, releasing C₂H₆", "what_changes": "the central atom M", "about": "These values are gathered from the members' own records, and the series may have further members that aren't given here. A pair of members is compared in the methods that have both. The methods disagree on it if two put it in opposite orders, each by more than any stated margin, and it's otherwise too close to tell if one is within that margin. Signs are counted likewise. A percentage is null where the mean size is within the margin. Agreement between methods doesn't show that they're right.", "quantities": [{"quantity": "the barrier from the lowest earlier minimum on the surface to the saddle, in eV", "methods_and_checks": ["Plane-wave PAW DFT on slabs in VASP 6.6.1, with no zero-point terms. A learned potential proposed the structures, r²SCAN+rVV10 converged them, and any other method is a single point on those. This sort of step missed our check against measurements. Against 4 measured apparent activation energies, of silanes with silica's OH and of water with Al–CH₃, with zero-point terms added, r²SCAN+rVV10 was off by 0.27 eV on average (31% of their mean size), and too low in 2. On the same structures the error was 0.26 eV (30%) in HSE06-D3(BJ), 0.28 eV (33%) in rev-vdW-DF2, 0.48 eV (56%) in RPBE. Of 5 differences over 0.3 eV between those cases, r²SCAN+rVV10 had the right sign in 3, and was off by 0.45 eV (55%) on average. One reference was measured in supercritical CO₂, and one is our slope through two measured rates. No barrier of a metal precursor, or on a nitride, was checked. As a rough test of energies, one molecule's ligand exchanges in r²SCAN+rVV10 released this share of a whole cycle's measured heat, which includes the film's condensation: 72% for Al₂O₃. These checks, and any counts of repeated searches, are from calculations in our DFT code, another code. On our DFT code's structures for 81 cases, VASP's barriers and energies differed from that code's by a mean 0.016 eV in r²SCAN+rVV10 (1.4% of their mean size), by 0.009 eV or less in HSE06-D3(BJ) and RPBE (under 1%), and by 0.031 eV in rev-vdW-DF2 (3%). In the 38 quickest of 64 cases that were repeated whole, r²SCAN+rVV10's values differed by a median 0.013 eV (1%). But three of those searches ended with another path or site, and had values up to fourfold, or 1.5 eV, apart. RPBE has no dispersion term, so can put a state that dispersion binds, as it does a large adsorbed molecule, far too high. The methods' agreement is therefore also counted without it. A value “on a cluster” is a hybrid's on the slab, corrected to the named method on a cluster that is cut from it, and so isn't independent of that hybrid's."], "members": [{"member": "Al", "note": "Its own record lists a doubt.", "r²SCAN+rVV10": 1.56, "CCSD(T) on a cluster": 1.84, "HSE06-D3(BJ)": 1.58, "rev-vdW-DF2": 1.58, "RPBE": 1.4, "ωB97M-V on a cluster": 1.79}, {"member": "Ga", "r²SCAN+rVV10": 1.83, "CCSD(T) on a cluster": 2.03, "HSE06-D3(BJ)": 1.8, "rev-vdW-DF2": 1.84, "RPBE": 1.61, "ωB97M-V on a cluster": 2.02}], "agreement": {"margin": 0.03, "all methods but CCSD(T) on a cluster and RPBE and ωB97M-V on a cluster": {"on_each_member's_sign": {"agree": 2, "disagree": 0}, "on_each_pair's_order": {"agree": 1, "disagree": 0}}, "all methods": {"on_each_member's_sign": {"agree": 2, "disagree": 0}, "on_each_pair's_order": {"agree": 1, "disagree": 0}}, "HSE06-D3(BJ) against r²SCAN+rVV10": {"on_each_member's_sign": {"agree": 2, "disagree": 0}, "on_each_pair's_order": {"agree": 1, "disagree": 0}, "mean_difference": -0.005, "mean_absolute_difference_as_percent_of_the_mean_size": 1.5, "mean_absolute_difference_in_changes_between_members_as_percent_of_their_mean_size": 18.5}, "rev-vdW-DF2 against r²SCAN+rVV10": {"on_each_member's_sign": {"agree": 2, "disagree": 0}, "on_each_pair's_order": {"agree": 1, "disagree": 0}, "mean_difference": 0.015, "mean_absolute_difference_as_percent_of_the_mean_size": 0.9, "mean_absolute_difference_in_changes_between_members_as_percent_of_their_mean_size": 3.7}, "CCSD(T) on a cluster against r²SCAN+rVV10": {"on_each_member's_sign": {"agree": 2, "disagree": 0}, "on_each_pair's_order": {"agree": 1, "disagree": 0}, "mean_difference": 0.24, "mean_absolute_difference_as_percent_of_the_mean_size": 14.2, "mean_absolute_difference_in_changes_between_members_as_percent_of_their_mean_size": 29.6}, "RPBE against r²SCAN+rVV10": {"on_each_member's_sign": {"agree": 2, "disagree": 0}, "on_each_pair's_order": {"agree": 1, "disagree": 0}, "mean_difference": -0.19, "mean_absolute_difference_as_percent_of_the_mean_size": 11.2, "mean_absolute_difference_in_changes_between_members_as_percent_of_their_mean_size": 22.2}, "ωB97M-V on a cluster against r²SCAN+rVV10": {"on_each_member's_sign": {"agree": 2, "disagree": 0}, "on_each_pair's_order": {"agree": 1, "disagree": 0}, "mean_difference": 0.21, "mean_absolute_difference_as_percent_of_the_mean_size": 12.4, "mean_absolute_difference_in_changes_between_members_as_percent_of_their_mean_size": 14.8}}}, {"quantity": "the largest rise on the whole way from the reactants to the products, any desorption included, in eV", "methods_and_checks": ["Plane-wave PAW DFT on slabs in VASP 6.6.1, with no zero-point terms. A learned potential proposed the structures, r²SCAN+rVV10 converged them, and any other method is a single point on those. This sort of step missed our check against measurements. Against 4 measured apparent activation energies, of silanes with silica's OH and of water with Al–CH₃, with zero-point terms added, r²SCAN+rVV10 was off by 0.27 eV on average (31% of their mean size), and too low in 2. On the same structures the error was 0.26 eV (30%) in HSE06-D3(BJ), 0.28 eV (33%) in rev-vdW-DF2, 0.48 eV (56%) in RPBE. Of 5 differences over 0.3 eV between those cases, r²SCAN+rVV10 had the right sign in 3, and was off by 0.45 eV (55%) on average. One reference was measured in supercritical CO₂, and one is our slope through two measured rates. No barrier of a metal precursor, or on a nitride, was checked. As a rough test of energies, one molecule's ligand exchanges in r²SCAN+rVV10 released this share of a whole cycle's measured heat, which includes the film's condensation: 72% for Al₂O₃. These checks, and any counts of repeated searches, are from calculations in our DFT code, another code. On our DFT code's structures for 81 cases, VASP's barriers and energies differed from that code's by a mean 0.016 eV in r²SCAN+rVV10 (1.4% of their mean size), by 0.009 eV or less in HSE06-D3(BJ) and RPBE (under 1%), and by 0.031 eV in rev-vdW-DF2 (3%). In the 38 quickest of 64 cases that were repeated whole, r²SCAN+rVV10's values differed by a median 0.013 eV (1%). But three of those searches ended with another path or site, and had values up to fourfold, or 1.5 eV, apart. RPBE has no dispersion term, so can put a state that dispersion binds, as it does a large adsorbed molecule, far too high. The methods' agreement is therefore also counted without it. A value “on a cluster” is a hybrid's on the slab, corrected to the named method on a cluster that is cut from it, and so isn't independent of that hybrid's."], "members": [{"member": "Al", "note": "Its own record lists a doubt.", "r²SCAN+rVV10": 1.56, "CCSD(T) on a cluster": 1.84, "HSE06-D3(BJ)": 1.58, "rev-vdW-DF2": 1.58, "RPBE": 1.43, "ωB97M-V on a cluster": 1.79}, {"member": "Ga", "r²SCAN+rVV10": 1.83, "CCSD(T) on a cluster": 2.03, "HSE06-D3(BJ)": 1.8, "rev-vdW-DF2": 1.84, "RPBE": 1.65, "ωB97M-V on a cluster": 2.02}], "agreement": {"margin": 0.03, "all methods but CCSD(T) on a cluster and RPBE and ωB97M-V on a cluster": {"on_each_member's_sign": {"agree": 2, "disagree": 0}, "on_each_pair's_order": {"agree": 1, "disagree": 0}}, "all methods": {"on_each_member's_sign": {"agree": 2, "disagree": 0}, "on_each_pair's_order": {"agree": 1, "disagree": 0}}, "HSE06-D3(BJ) against r²SCAN+rVV10": {"on_each_member's_sign": {"agree": 2, "disagree": 0}, "on_each_pair's_order": {"agree": 1, "disagree": 0}, "mean_difference": -0.005, "mean_absolute_difference_as_percent_of_the_mean_size": 1.5, "mean_absolute_difference_in_changes_between_members_as_percent_of_their_mean_size": 18.5}, "rev-vdW-DF2 against r²SCAN+rVV10": {"on_each_member's_sign": {"agree": 2, "disagree": 0}, "on_each_pair's_order": {"agree": 1, "disagree": 0}, "mean_difference": 0.015, "mean_absolute_difference_as_percent_of_the_mean_size": 0.9, "mean_absolute_difference_in_changes_between_members_as_percent_of_their_mean_size": 3.7}, "CCSD(T) on a cluster against r²SCAN+rVV10": {"on_each_member's_sign": {"agree": 2, "disagree": 0}, "on_each_pair's_order": {"agree": 1, "disagree": 0}, "mean_difference": 0.24, "mean_absolute_difference_as_percent_of_the_mean_size": 14.2, "mean_absolute_difference_in_changes_between_members_as_percent_of_their_mean_size": 29.6}, "RPBE against r²SCAN+rVV10": {"on_each_member's_sign": {"agree": 2, "disagree": 0}, "on_each_pair's_order": {"agree": 1, "disagree": 0}, "mean_difference": -0.155, "mean_absolute_difference_as_percent_of_the_mean_size": 9.1, "mean_absolute_difference_in_changes_between_members_as_percent_of_their_mean_size": 18.5}, "ωB97M-V on a cluster against r²SCAN+rVV10": {"on_each_member's_sign": {"agree": 2, "disagree": 0}, "on_each_pair's_order": {"agree": 1, "disagree": 0}, "mean_difference": 0.21, "mean_absolute_difference_as_percent_of_the_mean_size": 12.4, "mean_absolute_difference_in_changes_between_members_as_percent_of_their_mean_size": 14.8}}}, {"quantity": "the saddle's energy from the gas, in eV", "methods_and_checks": ["Plane-wave PAW DFT on slabs in VASP 6.6.1, with no zero-point terms. A learned potential proposed the structures, r²SCAN+rVV10 converged them, and any other method is a single point on those. This sort of step missed our check against measurements. Against 4 measured apparent activation energies, of silanes with silica's OH and of water with Al–CH₃, with zero-point terms added, r²SCAN+rVV10 was off by 0.27 eV on average (31% of their mean size), and too low in 2. On the same structures the error was 0.26 eV (30%) in HSE06-D3(BJ), 0.28 eV (33%) in rev-vdW-DF2, 0.48 eV (56%) in RPBE. Of 5 differences over 0.3 eV between those cases, r²SCAN+rVV10 had the right sign in 3, and was off by 0.45 eV (55%) on average. One reference was measured in supercritical CO₂, and one is our slope through two measured rates. No barrier of a metal precursor, or on a nitride, was checked. As a rough test of energies, one molecule's ligand exchanges in r²SCAN+rVV10 released this share of a whole cycle's measured heat, which includes the film's condensation: 72% for Al₂O₃. These checks, and any counts of repeated searches, are from calculations in our DFT code, another code. On our DFT code's structures for 81 cases, VASP's barriers and energies differed from that code's by a mean 0.016 eV in r²SCAN+rVV10 (1.4% of their mean size), by 0.009 eV or less in HSE06-D3(BJ) and RPBE (under 1%), and by 0.031 eV in rev-vdW-DF2 (3%). In the 38 quickest of 64 cases that were repeated whole, r²SCAN+rVV10's values differed by a median 0.013 eV (1%). But three of those searches ended with another path or site, and had values up to fourfold, or 1.5 eV, apart. RPBE has no dispersion term, so can put a state that dispersion binds, as it does a large adsorbed molecule, far too high. The methods' agreement is therefore also counted without it. A value “on a cluster” is a hybrid's on the slab, corrected to the named method on a cluster that is cut from it, and so isn't independent of that hybrid's."], "members": [{"member": "Al", "note": "Its own record lists a doubt.", "r²SCAN+rVV10": 1.49, "CCSD(T) on a cluster": 1.76, "HSE06-D3(BJ)": 1.49, "rev-vdW-DF2": 1.51, "RPBE": 1.43, "ωB97M-V on a cluster": 1.71}, {"member": "Ga", "r²SCAN+rVV10": 1.75, "CCSD(T) on a cluster": 1.95, "HSE06-D3(BJ)": 1.71, "rev-vdW-DF2": 1.76, "RPBE": 1.65, "ωB97M-V on a cluster": 1.93}], "agreement": {"margin": 0.03, "all methods but CCSD(T) on a cluster and RPBE and ωB97M-V on a cluster": {"on_each_member's_sign": {"agree": 2, "disagree": 0}, "on_each_pair's_order": {"agree": 1, "disagree": 0}}, "all methods": {"on_each_member's_sign": {"agree": 2, "disagree": 0}, "on_each_pair's_order": {"agree": 1, "disagree": 0}}, "HSE06-D3(BJ) against r²SCAN+rVV10": {"on_each_member's_sign": {"agree": 2, "disagree": 0}, "on_each_pair's_order": {"agree": 1, "disagree": 0}, "mean_difference": -0.02, "mean_absolute_difference_as_percent_of_the_mean_size": 1.2, "mean_absolute_difference_in_changes_between_members_as_percent_of_their_mean_size": 15.4}, "rev-vdW-DF2 against r²SCAN+rVV10": {"on_each_member's_sign": {"agree": 2, "disagree": 0}, "on_each_pair's_order": {"agree": 1, "disagree": 0}, "mean_difference": 0.015, "mean_absolute_difference_as_percent_of_the_mean_size": 0.9, "mean_absolute_difference_in_changes_between_members_as_percent_of_their_mean_size": 3.8}, "CCSD(T) on a cluster against r²SCAN+rVV10": {"on_each_member's_sign": {"agree": 2, "disagree": 0}, "on_each_pair's_order": {"agree": 1, "disagree": 0}, "mean_difference": 0.235, "mean_absolute_difference_as_percent_of_the_mean_size": 14.5, "mean_absolute_difference_in_changes_between_members_as_percent_of_their_mean_size": 26.9}, "RPBE against r²SCAN+rVV10": {"on_each_member's_sign": {"agree": 2, "disagree": 0}, "on_each_pair's_order": {"agree": 1, "disagree": 0}, "mean_difference": -0.08, "mean_absolute_difference_as_percent_of_the_mean_size": 4.9, "mean_absolute_difference_in_changes_between_members_as_percent_of_their_mean_size": 15.4}, "ωB97M-V on a cluster against r²SCAN+rVV10": {"on_each_member's_sign": {"agree": 2, "disagree": 0}, "on_each_pair's_order": {"agree": 1, "disagree": 0}, "mean_difference": 0.2, "mean_absolute_difference_as_percent_of_the_mean_size": 12.3, "mean_absolute_difference_in_changes_between_members_as_percent_of_their_mean_size": 15.4}}}, {"quantity": "the adsorption energy, in eV", "methods_and_checks": ["Plane-wave PAW DFT on slabs in VASP 6.6.1, with no zero-point terms. A learned potential proposed the structures, r²SCAN+rVV10 converged them, and any other method is a single point on those. This sort of step missed our check against measurements. Against 4 measured apparent activation energies, of silanes with silica's OH and of water with Al–CH₃, with zero-point terms added, r²SCAN+rVV10 was off by 0.27 eV on average (31% of their mean size), and too low in 2. On the same structures the error was 0.26 eV (30%) in HSE06-D3(BJ), 0.28 eV (33%) in rev-vdW-DF2, 0.48 eV (56%) in RPBE. Of 5 differences over 0.3 eV between those cases, r²SCAN+rVV10 had the right sign in 3, and was off by 0.45 eV (55%) on average. One reference was measured in supercritical CO₂, and one is our slope through two measured rates. No barrier of a metal precursor, or on a nitride, was checked. As a rough test of energies, one molecule's ligand exchanges in r²SCAN+rVV10 released this share of a whole cycle's measured heat, which includes the film's condensation: 72% for Al₂O₃. These checks, and any counts of repeated searches, are from calculations in our DFT code, another code. On our DFT code's structures for 81 cases, VASP's barriers and energies differed from that code's by a mean 0.016 eV in r²SCAN+rVV10 (1.4% of their mean size), by 0.009 eV or less in HSE06-D3(BJ) and RPBE (under 1%), and by 0.031 eV in rev-vdW-DF2 (3%). In the 38 quickest of 64 cases that were repeated whole, r²SCAN+rVV10's values differed by a median 0.013 eV (1%). But three of those searches ended with another path or site, and had values up to fourfold, or 1.5 eV, apart. RPBE has no dispersion term, so can put a state that dispersion binds, as it does a large adsorbed molecule, far too high. The methods' agreement is therefore also counted without it. A value “on a cluster” is a hybrid's on the slab, corrected to the named method on a cluster that is cut from it, and so isn't independent of that hybrid's."], "members": [{"member": "Al", "note": "Its own record lists a doubt.", "r²SCAN+rVV10": -0.08, "CCSD(T) on a cluster": -0.08, "HSE06-D3(BJ)": -0.09, "rev-vdW-DF2": -0.08, "RPBE": 0.04, "ωB97M-V on a cluster": -0.08}, {"member": "Ga", "r²SCAN+rVV10": -0.08, "CCSD(T) on a cluster": -0.08, "HSE06-D3(BJ)": -0.09, "rev-vdW-DF2": -0.08, "RPBE": 0.04, "ωB97M-V on a cluster": -0.08}], "agreement": {"margin": 0.03, "all methods but CCSD(T) on a cluster and RPBE and ωB97M-V on a cluster": {"on_each_member's_sign": {"agree": 2, "disagree": 0}, "on_each_pair's_order": {"agree": 0, "disagree": 0, "too_close_to_tell": 1}}, "all methods": {"on_each_member's_sign": {"agree": 0, "disagree": 2}, "on_each_pair's_order": {"agree": 0, "disagree": 0, "too_close_to_tell": 1}}, "HSE06-D3(BJ) against r²SCAN+rVV10": {"on_each_member's_sign": {"agree": 2, "disagree": 0}, "on_each_pair's_order": {"agree": 0, "disagree": 0, "too_close_to_tell": 1}, "mean_difference": -0.01, "mean_absolute_difference_as_percent_of_the_mean_size": 12.5, "mean_absolute_difference_in_changes_between_members_as_percent_of_their_mean_size": null}, "rev-vdW-DF2 against r²SCAN+rVV10": {"on_each_member's_sign": {"agree": 2, "disagree": 0}, "on_each_pair's_order": {"agree": 0, "disagree": 0, "too_close_to_tell": 1}, "mean_difference": 0.0, "mean_absolute_difference_as_percent_of_the_mean_size": 0.0, "mean_absolute_difference_in_changes_between_members_as_percent_of_their_mean_size": null}, "CCSD(T) on a cluster against r²SCAN+rVV10": {"on_each_member's_sign": {"agree": 2, "disagree": 0}, "on_each_pair's_order": {"agree": 0, "disagree": 0, "too_close_to_tell": 1}, "mean_difference": 0.0, "mean_absolute_difference_as_percent_of_the_mean_size": 0.0, "mean_absolute_difference_in_changes_between_members_as_percent_of_their_mean_size": null}, "RPBE against r²SCAN+rVV10": {"on_each_member's_sign": {"agree": 0, "disagree": 2}, "on_each_pair's_order": {"agree": 0, "disagree": 0, "too_close_to_tell": 1}, "mean_difference": 0.12, "mean_absolute_difference_as_percent_of_the_mean_size": 150.0, "mean_absolute_difference_in_changes_between_members_as_percent_of_their_mean_size": null}, "ωB97M-V on a cluster against r²SCAN+rVV10": {"on_each_member's_sign": {"agree": 2, "disagree": 0}, "on_each_pair's_order": {"agree": 0, "disagree": 0, "too_close_to_tell": 1}, "mean_difference": 0.0, "mean_absolute_difference_as_percent_of_the_mean_size": 0.0, "mean_absolute_difference_in_changes_between_members_as_percent_of_their_mean_size": null}}}, {"quantity": "the reaction energy, in eV", "methods_and_checks": ["Plane-wave PAW DFT on slabs in VASP 6.6.1, with no zero-point terms. A learned potential proposed the structures, r²SCAN+rVV10 converged them, and any other method is a single point on those. This sort of step missed our check against measurements. Against 4 measured apparent activation energies, of silanes with silica's OH and of water with Al–CH₃, with zero-point terms added, r²SCAN+rVV10 was off by 0.27 eV on average (31% of their mean size), and too low in 2. On the same structures the error was 0.26 eV (30%) in HSE06-D3(BJ), 0.28 eV (33%) in rev-vdW-DF2, 0.48 eV (56%) in RPBE. Of 5 differences over 0.3 eV between those cases, r²SCAN+rVV10 had the right sign in 3, and was off by 0.45 eV (55%) on average. One reference was measured in supercritical CO₂, and one is our slope through two measured rates. No barrier of a metal precursor, or on a nitride, was checked. As a rough test of energies, one molecule's ligand exchanges in r²SCAN+rVV10 released this share of a whole cycle's measured heat, which includes the film's condensation: 72% for Al₂O₃. These checks, and any counts of repeated searches, are from calculations in our DFT code, another code. On our DFT code's structures for 81 cases, VASP's barriers and energies differed from that code's by a mean 0.016 eV in r²SCAN+rVV10 (1.4% of their mean size), by 0.009 eV or less in HSE06-D3(BJ) and RPBE (under 1%), and by 0.031 eV in rev-vdW-DF2 (3%). In the 38 quickest of 64 cases that were repeated whole, r²SCAN+rVV10's values differed by a median 0.013 eV (1%). But three of those searches ended with another path or site, and had values up to fourfold, or 1.5 eV, apart. RPBE has no dispersion term, so can put a state that dispersion binds, as it does a large adsorbed molecule, far too high. The methods' agreement is therefore also counted without it. A value “on a cluster” is a hybrid's on the slab, corrected to the named method on a cluster that is cut from it, and so isn't independent of that hybrid's."], "members": [{"member": "Al", "note": "Its own record lists a doubt.", "r²SCAN+rVV10": -0.39, "HSE06-D3(BJ)": -0.45, "rev-vdW-DF2": -0.39, "RPBE": -0.74}, {"member": "Ga", "r²SCAN+rVV10": -0.38, "CCSD(T) on a cluster": -0.39, "HSE06-D3(BJ)": -0.43, "rev-vdW-DF2": -0.32, "RPBE": -0.77, "ωB97M-V on a cluster": -0.42}], "agreement": {"margin": 0.03, "all methods but RPBE and CCSD(T) on a cluster and ωB97M-V on a cluster": {"on_each_member's_sign": {"agree": 2, "disagree": 0}, "on_each_pair's_order": {"agree": 0, "disagree": 0, "too_close_to_tell": 1}}, "all methods": {"on_each_member's_sign": {"agree": 2, "disagree": 0}, "on_each_pair's_order": {"agree": 0, "disagree": 0, "too_close_to_tell": 1}}, "HSE06-D3(BJ) against r²SCAN+rVV10": {"on_each_member's_sign": {"agree": 2, "disagree": 0}, "on_each_pair's_order": {"agree": 0, "disagree": 0, "too_close_to_tell": 1}, "mean_difference": -0.055, "mean_absolute_difference_as_percent_of_the_mean_size": 14.3, "mean_absolute_difference_in_changes_between_members_as_percent_of_their_mean_size": null}, "rev-vdW-DF2 against r²SCAN+rVV10": {"on_each_member's_sign": {"agree": 2, "disagree": 0}, "on_each_pair's_order": {"agree": 0, "disagree": 0, "too_close_to_tell": 1}, "mean_difference": 0.03, "mean_absolute_difference_as_percent_of_the_mean_size": 7.8, "mean_absolute_difference_in_changes_between_members_as_percent_of_their_mean_size": null}, "RPBE against r²SCAN+rVV10": {"on_each_member's_sign": {"agree": 2, "disagree": 0}, "on_each_pair's_order": {"agree": 0, "disagree": 0, "too_close_to_tell": 1}, "mean_difference": -0.37, "mean_absolute_difference_as_percent_of_the_mean_size": 96.1, "mean_absolute_difference_in_changes_between_members_as_percent_of_their_mean_size": null}}}]}